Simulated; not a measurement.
{"formula": "La3Zr", "space_group": "I4/mmm", "property": "orbital make-up of the electronic states", "method": {"name": "r²SCAN, with Löwdin's projections of the states", "program": "our DFT code", "known_error": "In our tests on 61 crystals, our DFT code and VASP agreed within 0.05 eV on a centre and 1 point on a share nine times in ten, but another choice of orbitals often changes a share by 10 to 60% of itself, and typically moves a centre by 0.1 eV, or by 0.3 for an early metal's d and 0.7 for a metal's p."}, "notes": ["Our DFT code projects the states on free atoms' orbitals, made orthogonal by Löwdin's method, and our own script averages over energy, so counts and shares are approximate.", "A shell's centre is the mean energy of the middle 80% of its filled states, over all its element's atoms, and its marks are the means around their 10% and 90% points. Its count includes its share of the bonds, so a formally empty shell has one too.", "Energies are from the Fermi level, and states are counted down to −12 eV, or −17 for La 5d and Zr 4d. A shell may have gaps between its marks, so its centre is a mean and needn't be a level. Weight in a distant band can pull a mark far out, and the centre too.", "Densities of states are of both spins, and are converged to about 5%, except beside narrow peaks and in dips. Those at the Fermi level are averaged over about 0.1 eV, so beside a steep edge they take in its tail.", "The rest of the states lies in shells that aren't named, such as most elements' outer s, or in no orbital, as between the atoms. Most metals' empty p shells aren't projected on, so their neighbours' counts and shares take in part of that weight.", "The d shell of La is wide enough to take in part of the neighbours' states, so its weight in the filled states and at the Fermi level can be too high.", "The f shell of La is empty in the free atom, so its count is mixed in from other states, and its weight in the filled states and at the Fermi level depends much on the projection."], "values": {"filled_shells": {"La 5d": {"electrons_per_atom": 2.5, "centre_eV": -1.04, "lower_mark_eV": -2.2, "upper_mark_eV": -0.2}, "La 4f": {"electrons_per_atom": 0.1, "centre_eV": -0.61, "lower_mark_eV": -1.5, "upper_mark_eV": -0.1}, "Zr 4d": {"electrons_per_atom": 2.8, "centre_eV": -0.84, "lower_mark_eV": -1.6, "upper_mark_eV": -0.2}}, "states_at_the_fermi_level_per_eV_per_atom": 1.36, "mean_states_per_eV_per_atom_in_ranges_from_the_fermi_level": {"−1.5 to 0 eV": 1.63, "−0.3 to 0 eV": 1.52, "0 to 0.3 eV": 1.38, "0 to 1.5 eV": 1.56}, "shares_at_the_fermi_level_percent": {"La 5d": 50, "Zr 4d": 33, "La 4f": 8, "the rest": 9}, "states_at_the_fermi_level_per_eV_per_atom_of_its_element": {"La 5d": 0.91, "La 4f": 0.14, "Zr 4d": 1.78}}, "structure": {"cell": {"a": 5.023, "c": 10.213}, "sites": [["La", "2a", 0, 0, 0], ["La", "4d", 0, 0.5, 0.25], ["Zr", "2b", 0, 0, 0.5]], "relaxed_in": "r²SCAN", "starting_structure": "a calculated one from the Alexandria database"}, "ground_state": {"method": "r²SCAN", "program": "our DFT code", "energy_above_hull_meV_per_atom": 162, "magnetic_order": "none"}, "notes_on_the_results": {"notes": ["Within 1.5 eV of the Fermi level the density of states, per eV and atom and averaged over about 0.1 eV, is highest (2.11) at −1.35 eV. Within 1.5 eV of the Fermi level it is lowest (1.28) at −0.55 eV."]}, "run_times": {"this_property": ["Our DFT code, r²SCAN single point with density of states (4 atoms, 8×8×8 k-mesh, 15×15×15 k-mesh for the density of states): 25 s on 4 vCPUs (Intel Xeon)."]}}